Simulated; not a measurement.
{"formula": "BaCu4As2", "space_group": "Cmmm", "property": "electric field gradients and quadrupole couplings", "method": {"name": "r²SCAN", "program": "dft", "known_error": "In our tests on 74 crystals, 83 quadrupole couplings of various elements lay typically 10% from the measured ones, and within 25% four times in five, though small ones can be far off."}, "notes": ["The gradients are for atoms at rest. Vzz is the tensor's principal value of largest size. A coupling is the size of eQVzz/h, for the isotope's tabulated quadrupole moment Q (Stone, IAEA, INDC(NDS)-0833, 2021). A site's number counts its element's sites in the structure's order."], "caution": "Some of these results are doubtful; see the notes after them.", "values": {"sites": {"Ba": {"Vzz_1e21_V_per_m2": -3.94, "asymmetry": 0.48, "isotope": "137Ba", "quadrupole_coupling_size_MHz": 22.5, "highest_NQR_line_MHz": 11.7}, "Cu1": {"Vzz_1e21_V_per_m2": -2.84, "asymmetry": 0.62, "Vzz_axis": "along c", "isotope": "63Cu", "quadrupole_coupling_size_MHz": 15.1, "highest_NQR_line_MHz": 8.02}, "Cu2": {"Vzz_1e21_V_per_m2": -2.81, "asymmetry": 0.69, "Vzz_axis": "along a", "isotope": "63Cu", "quadrupole_coupling_size_MHz": 15.0, "highest_NQR_line_MHz": 8.06}, "As": {"Vzz_1e21_V_per_m2": 5.27, "asymmetry": 0.73, "isotope": "75As", "quadrupole_coupling_size_MHz": 39.6, "highest_NQR_line_MHz": 21.5}}}, "structure": {"cell": {"a": 4.06, "b": 15.39, "c": 4.138}, "sites": [["Ba", "2a", 0, 0, 0], ["Cu", "4i", 0, 0.3017, 0], ["Cu", "4j", 0, 0.2039, 0.5], ["As", "4j", 0, 0.38, 0.5]], "relaxed_in": "r²SCAN", "starting_structure": "a calculated one from the Alexandria database"}, "ground_state": {"method": "r²SCAN", "program": "dft", "energy_above_hull_meV_per_atom": 18, "magnetic_order": "none"}, "notes_on_the_results": {"notes": ["By Löwdin's projections, Cu1's d orbitals hold 9.78 electrons, and dxy + dx²−y² − (dxz + dyz)/2 − dz² is +0.05, with z along the axis of Vzz; Cu2's d orbitals hold 9.74 electrons, and dxy + dx²−y² − (dxz + dyz)/2 − dz² is +0.03, with z along the axis of Vzz. These counts move charge from anions to cations, so they compare only between sites with like neighbours, and to about 0.03 electron. A positive imbalance makes Vzz more positive, but uneven p orbitals, which aren't counted, often outweigh it.", "At Ba and As, a coarser mesh of k-points may change the gradient by up to a quarter, or by 0.04 × 10²¹ V/m² where it is small.", "The remaining notes are on the crystal's structure and ground state.", "Learned potentials relaxed some other structures of this formula and put them higher, and DFT didn't calculate them, so one may still be lower."]}, "run_times": {"this_property": ["r²SCAN single point with electric field gradients, 2 runs (7 atoms): 14 s (1,728 k-points) and 28 s (2,940 k-points) on 16 vCPUs (AMD EPYC).", "r²SCAN single point (7 atoms, 672 k-points): 37 s on 4 vCPUs (AMD EPYC).", "Together these used 14 vCPU-minutes."]}}